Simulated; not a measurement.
{"formula": "KLiWO4·H2O", "space_group": "Pbca", "property": "vacancy", "of": {"defect": "K vacancy", "charge": 0}, "method": {"name": "r²SCAN supercell, relaxed in a fixed cell", "program": "dft", "known_error": "In 25 pure metals the vacancy's energy was 0.3 eV from the measured one on average and up to 1.1 eV off, and five vacancies other than O's in compounds with a gap were 0.2 to 1.1 eV too low; no alloy or metallic compound was checked, and of magnetic compounds only two oxides, whose O vacancies were 0.3 and 0.9 eV too high."}, "notes": ["It is in a supercell of 160 atoms that repeats every 13.1 Å.", "In the compound the chemical potential of K is at most its element's, and wherever it is lower, the vacancy costs less by as much.", "Only the neutral defect was calculated, though in a crystal with a gap a charged one may cost less.", "The values leave out spin–orbit coupling.", "The remaining notes are on the crystal's structure and ground state.", "In a wide-gap oxide of Ti, V, Nb, Ta, Mo or W, the gap in r²SCAN is typically 0 to 15% below the measured edge of absorption, by our tests."], "caution": "Some of these results are doubtful; see the notes after them.", "values": {"formation_energy_with_its_atom_put_in_its_element_eV": 6.18, "the_same_with_no_atom_moved_eV": 6.45, "element_as": "bcc K (space group Im-3m)", "change_of_net_moment_muB": 1.0}, "structure": {"cell": {"a": 7.691, "b": 12.837, "c": 10.628}, "sites": [["K", "8c", 0.1883, 0.1332, 0.197], ["Li", "8c", 0.0132, 0.1768, 0.9317], ["W", "8c", 0.0631, 0.6235, 0.87], ["O", "8c", 0.0334, 0.0031, 0.6669], ["O", "8c", 0.0666, 0.1945, 0.5191], ["O", "8c", 0.0809, 0.7012, 0.7316], ["O", "8c", 0.1384, 0.6056, 0.4462], ["O", "8c", 0.2251, 0.1007, 0.934], ["H", "8c", 0.1597, 0.5302, 0.4431], ["H", "8c", 0.2514, 0.6357, 0.4723]], "relaxed_in": "r²SCAN", "starting_structure": "a measured one from the Crystallography Open Database"}, "ground_state": {"method": "r²SCAN", "program": "dft", "energy_above_hull_meV_per_atom": 0, "magnetic_order": "none"}, "notes_on_the_results": {"notes": ["Relaxing moves the nearest atoms: 8 O by 0.04 to 0.21 Å outwards; 3 H by up to 0.15 Å inwards; 1 Li by 0.13 Å inwards.", "The crystal's gap in r²SCAN is 5.74 eV, and the vacancy leaves 1.0 holes in the valence band or near it.", "Many real oxides, nitrides and halides trap a hole on one or two anions beside a cation's vacancy, and a functional without exact exchange tends to spread it. So such a vacancy's empty levels may lie much deeper in the gap, and nothing here shows that it is a shallow acceptor.", "A learned potential (PET-OMat) gave DFT its first guess, and found no other low minimum by pushing the atoms around this vacancy."]}, "run_times": {"this_property": ["Choice of a supercell: 1 s on 16 vCPUs (Intel Xeon).", "The learned potential PET-OMat, relaxations of a supercell with a vacancy (159 atoms, 1 defect position): 8.7 min on 16 vCPUs (AMD EPYC).", "r²SCAN relaxation in a fixed cell, 3 runs (4 k-points): from 40 s (159 atoms, 4 steps) to 1.7 min (159 atoms, spin-polarised, 4 steps) on 16 vCPUs, summing to 3.8 min.", "r²SCAN single point, 6 runs: from 14 s (80 atoms, 16 k-points) to 2.2 min (159 atoms, 2×2×2 k-mesh, spin-polarised) on 16 vCPUs, summing to 6.9 min.", "Together these used 5.2 vCPU-hours.", "Its runs, timed or not, include those on the perfect crystal, but not any shared ones behind its element's energy."]}}